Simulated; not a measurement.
{"material": "amorphous Ge₃₅As₃₀S₃₅", "nominal_atomic_percent": {"As": 30.0, "Ge": 35.0, "S": 35.0}, "how_its_cells_were_made": "A learned potential (a NEP) cooled 6 melts of about 100 atoms (starting temperature 1200 K) at 0.7 K/ps, under 0.3 GPa, and another, PET-MAD, annealed them. VASP, in r²SCAN+rVV10 without spin, then relaxed each glass's atoms and volume at 0 K. The melts were cooled under a load, which was chosen to bring six trial glasses near their measured densities. So fast a quench leaves more disorder than a real glass has, and the composition may really crystallise or unmix.", "cell": "Number 5 of 6. One cell's values scatter about the glass's.", "atoms_in_the_cell": {"As": 30, "Ge": 35, "S": 35}, "structure": {"method": "A learned potential's quench, last relaxed in r²SCAN+rVV10 by our DFT code.", "cubic_cell_side_angstrom": 13.511, "positions_angstrom": {"As": [[4.03, 6.52, 10.54], [8.35, 3.64, 7.86], [3.56, 7.03, 8.18], [1.78, 4.67, 6.22], [4.67, 2.35, 4.69], [5.13, 3.22, 2.41], [3.17, 10.79, 13.16], [12.51, 12.95, 10.31], [1.33, 12.39, 12.84], [3.39, 2.15, 12.53], [10.79, 3.46, 7.61], [8.77, 4.23, 4.56], [5.48, 3.62, 12.5], [9.76, 11.2, 7.18], [10.9, 5.06, 5.72], [1.48, 13.23, 10.48], [5.98, 7.29, 7.65], [4.02, 4.82, 7.17], [0.42, 10.15, 2.2], [2.19, 2.71, 4.8], [6.37, 11.62, 7.98], [9.93, 0.86, 9.54], [2.5, 11.47, 9.09], [5.47, 11.61, 4.07], [3.5, 3.45, 9.19], [4.32, 1.43, 7.91], [7.66, 1.71, 9.25], [4.68, 10.91, 6.35], [5.56, 4.5, 10.19], [8.25, 2.18, 5.84]], "Ge": [[2.96, 4.4, 2.19], [12.54, 2.89, 0.78], [10.94, 2.3, 11.33], [3.88, 0.03, 4.12], [0.25, 8.62, 4.08], [4.16, 1.29, 1.13], [4.55, 12.81, 9.19], [6.36, 9.32, 8.95], [9.06, 10.46, 3.05], [7.77, 8.67, 4.56], [2.85, 6.37, 0.66], [2.36, 5.8, 4.12], [8.89, 8.68, 13.3], [12.92, 8.95, 11.18], [12.32, 13.3, 6.55], [6.06, 11.84, 12.49], [11.32, 2.2, 3.75], [1.59, 3.39, 0.32], [11.48, 5.05, 9.29], [5.6, 8.74, 5.74], [10.17, 5.62, 12.52], [8.06, 13.36, 12.64], [11.88, 11.61, 8.32], [3.59, 7.91, 4.54], [12.83, 11.26, 12.0], [2.97, 9.89, 10.92], [2.18, 1.17, 6.65], [11.96, 9.33, 0.99], [5.82, 8.02, 1.7], [7.35, 2.1, 11.7], [10.87, 10.64, 4.96], [9.65, 8.91, 7.95], [11.94, 8.35, 8.94], [2.16, 8.83, 0.94], [7.38, 0.68, 2.42]], "S": [[0.13, 1.34, 7.55], [12.47, 3.85, 4.67], [2.55, 0.3, 2.31], [9.87, 6.2, 10.21], [9.41, 12.65, 10.91], [13.32, 9.92, 8.01], [12.55, 3.76, 10.77], [5.22, 0.08, 11.14], [3.9, 9.11, 2.57], [0.45, 6.57, 3.21], [2.31, 12.76, 5.57], [12.64, 12.12, 4.7], [10.21, 8.42, 2.0], [12.09, 1.13, 12.81], [1.66, 5.35, 12.58], [11.86, 8.57, 5.19], [5.63, 13.06, 1.1], [11.23, 11.2, 0.04], [1.92, 9.07, 5.5], [9.61, 3.25, 2.75], [6.9, 6.87, 3.27], [8.81, 7.51, 6.38], [12.74, 1.2, 2.46], [8.4, 9.08, 9.84], [9.23, 3.3, 12.47], [7.46, 12.57, 4.34], [1.53, 8.18, 10.84], [8.15, 6.53, 13.17], [7.01, 9.69, 0.96], [13.0, 6.45, 8.38], [10.29, 0.91, 5.41], [12.34, 7.71, 12.97], [5.01, 6.82, 0.03], [5.07, 8.69, 10.82], [9.14, 0.01, 1.11]]}}, "density": {"method": "The volume that VASP's r²SCAN+rVV10 gave after the learned potential's quench.", "known_error": "It was about 4% under the measured density in 32 chalcogenide glasses and films.", "g_per_cm3": 3.98}, "thermal_conductivity": {"method": "Calculated by the harmonic theory of Allen and Feldman, in r²SCAN+rVV10 without spin, by our plane-wave PAW DFT code. That relaxed the cell's atoms again at its volume, to 0.003 eV/Å, and found its force constants by perturbation theory, at 300 eV and Γ. They were interpolated to 4×4×4 wavevectors, with the long-ranged forces of the Born charges. A mode's diffusivity sums its couplings to the others by the heat flux, and we gave that sum's delta function a Gaussian's standard deviation of 0.56 meV, which is four spacings of the lower half of the modes. The modes have Bose–Einstein statistics, and the structure is frozen at every temperature. Anharmonicity, the long free paths of sound waves, any electrons' heat and a film's interfaces are left out.", "known_error": "It usually reads low, and it failed its check on changes. For about 35 chalcogenide glasses and films at room temperature, it gave a median of about 0.75 of the measured value, and 0.6 to 1.15 for eight in ten. Most bulk selenides read about 0.7, as did Ge₂Sb₂Te₅, the best-measured film, while one laboratory's films and two Te-rich glasses mostly read high. It followed the changes among bulk Ge–Ga–Se glasses, but among like tellurides it did worse than assuming none. Other temperatures are unchecked, and many such glasses soften or crystallise below 600 K.", "at_300_k_w_per_m_k": 0.222, "along_x_y_and_z_at_300_k_w_per_m_k": [0.214, 0.216, 0.236], "by_temperature_w_per_m_k": {"100 K": 0.189, "150 K": 0.207, "200 K": 0.215, "250 K": 0.219, "300 K": 0.222, "400 K": 0.225, "500 K": 0.226, "600 K": 0.226}}, "dielectric_response": {"method": "Perturbation theory in r²SCAN+rVV10 by our DFT code, on one shifted k-point, with the ions' part from the harmonic modes at Γ. One soft mode can dominate that part in a cell.", "known_error": "These weren't checked against measurements, and defect levels in a quenched cell's gap can inflate them. In 99 chalcogenide cells the electronic constant was a median 6% above that of a method in VASP, and the static one 9%. In this cell, the program warned that the k-points may be too few for this response.", "electronic_dielectric_constant": 10.1, "static_dielectric_constant": 13.9, "mean_born_charges_e": {"As": -0.07, "Ge": 1.99, "S": -1.93}}, "run_times": ["r²SCAN+rVV10 relaxation, perturbation theory with a field and Allen–Feldman sums in our DFT code (100 atoms): 744 s on 16 vCPUs (AMD EPYC)."]}